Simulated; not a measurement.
{"formula": "BaBr2·2H2O", "space_group": "C2/c", "property": "infrared spectrum", "method": {"name": "r²SCAN, from the harmonic vibrations at Γ and the Born charges", "program": "dft", "known_error": "In our tests of r²SCAN on 200 measured infrared and Raman lines of 41 crystals, half of the frequencies were within 1.6% and nine in ten within 7%, soft ones worst, but no intensity was compared with a measurement."}, "notes": ["By symmetry, the optical modes are 13Ag + 14Bg, seen in Raman spectra alone; and 12Au + 12Bu, seen in infrared spectra alone.", "Only a few kinds of bond are examined in naming a mode's motion, so it may also stretch others.", "The lines are at their harmonic, transverse frequencies. Stability away from Γ wasn't calculated. Intensities are areas, averaged over directions and for a mole of the formula as it's written. A relative one has the largest as 100, and is null where symmetry forbids the line. Brackets give the direction of the field that is absorbed. Only the main shares of the kinetic energy are given.", "Harmonic stretches of bonds to H lie several per cent above the real ones.", "The remaining notes are on the crystal's structure and ground state.", "The gap in r²SCAN is typically 20 to 30% too narrow, by our tests."], "values": {"infrared_active_lines": 24, "strongest_line_cm-1": 3560, "its_intensity_km_per_mol": 1920, "total_intensity_km_per_mol": 5809, "highest_polar_longitudinal_frequency_cm-1": 3591, "lines": [{"frequency_cm-1": 48, "symmetry": "Bg", "relative_intensity": null, "raman_active": true, "kinetic_energy": "Ba 79%, Br 20%"}, {"frequency_cm-1": 52, "symmetry": "Ag", "relative_intensity": null, "raman_active": true, "kinetic_energy": "Br 92%"}, {"frequency_cm-1": 62, "symmetry": "Bu (⊥ b)", "relative_intensity": 4, "raman_active": false, "kinetic_energy": "Br 52%, Ba 40%"}, {"frequency_cm-1": 64, "symmetry": "Bg", "relative_intensity": null, "raman_active": true, "kinetic_energy": "Br 79%"}, {"frequency_cm-1": 65, "symmetry": "Ag", "relative_intensity": null, "raman_active": true, "kinetic_energy": "Ba 65%, Br 29%"}, {"frequency_cm-1": 72, "symmetry": "Bu (⊥ b)", "relative_intensity": 3, "raman_active": false, "kinetic_energy": "Br 49%, Ba 44%"}, {"frequency_cm-1": 72, "symmetry": "Au (∥ b)", "relative_intensity": 0, "raman_active": false, "kinetic_energy": "Br 94%"}, {"frequency_cm-1": 84, "symmetry": "Ag", "relative_intensity": null, "raman_active": true, "kinetic_energy": "Br 80%"}, {"frequency_cm-1": 84, "symmetry": "Bg", "relative_intensity": null, "raman_active": true, "kinetic_energy": "Ba 48%, Br 45%"}, {"frequency_cm-1": 86, "symmetry": "Bg", "relative_intensity": null, "raman_active": true, "kinetic_energy": "Br 90%"}, {"frequency_cm-1": 87, "symmetry": "Au (∥ b)", "relative_intensity": 2, "raman_active": false, "kinetic_energy": "Br 75%, Ba 21%"}, {"frequency_cm-1": 87, "symmetry": "Ag", "relative_intensity": null, "raman_active": true, "kinetic_energy": "Br 85%"}, {"frequency_cm-1": 89, "symmetry": "Bu (⊥ b)", "relative_intensity": 1, "raman_active": false, "kinetic_energy": "Br 84%, Ba 15%"}, {"frequency_cm-1": 92, "symmetry": "Au (∥ b)", "relative_intensity": 3, "raman_active": false, "kinetic_energy": "Br 70%, Ba 29%"}, {"frequency_cm-1": 98, "symmetry": "Bg", "relative_intensity": null, "raman_active": true, "kinetic_energy": "Br 50%, Ba 45%"}, {"frequency_cm-1": 155, "symmetry": "Bu (⊥ b)", "relative_intensity": 3, "raman_active": false, "kinetic_energy": "O 80%", "motion": "shifts H₂O groups"}, {"frequency_cm-1": 157, "symmetry": "Bg", "relative_intensity": null, "raman_active": true, "kinetic_energy": "O 90%", "motion": "shifts H₂O groups"}, {"frequency_cm-1": 178, "symmetry": "Ag", "relative_intensity": null, "raman_active": true, "kinetic_energy": "O 83%", "motion": "shifts H₂O groups"}, {"frequency_cm-1": 185, "symmetry": "Au (∥ b)", "relative_intensity": 0, "raman_active": false, "kinetic_energy": "O 77%", "motion": "shifts H₂O groups"}, {"frequency_cm-1": 189, "symmetry": "Ag", "relative_intensity": null, "raman_active": true, "kinetic_energy": "O 82%", "motion": "shifts H₂O groups"}, {"frequency_cm-1": 200, "symmetry": "Bg", "relative_intensity": null, "raman_active": true, "kinetic_energy": "O 72%", "motion": "shifts H₂O groups"}, {"frequency_cm-1": 201, "symmetry": "Bu (⊥ b)", "relative_intensity": 0, "raman_active": false, "kinetic_energy": "O 67%, Br 17%, H 15%", "motion": "shifts H₂O groups"}, {"frequency_cm-1": 202, "symmetry": "Au (∥ b)", "relative_intensity": 0, "raman_active": false, "kinetic_energy": "O 84%", "motion": "shifts H₂O groups"}, {"frequency_cm-1": 237, "symmetry": "Bu (⊥ b)", "relative_intensity": 0, "raman_active": false, "kinetic_energy": "O 83%", "motion": "shifts H₂O groups"}, {"frequency_cm-1": 241, "symmetry": "Bg", "relative_intensity": null, "raman_active": true, "kinetic_energy": "O 78%", "motion": "shifts H₂O groups"}, {"frequency_cm-1": 266, "symmetry": "Ag", "relative_intensity": null, "raman_active": true, "kinetic_energy": "O 84%", "motion": "shifts H₂O groups"}, {"frequency_cm-1": 270, "symmetry": "Au (∥ b)", "relative_intensity": 0, "raman_active": false, "kinetic_energy": "O 83%", "motion": "shifts H₂O groups"}, {"frequency_cm-1": 440, "symmetry": "Ag", "relative_intensity": null, "raman_active": true, "kinetic_energy": "H 92%", "motion": "turns H₂O groups"}, {"frequency_cm-1": 450, "symmetry": "Au (∥ b)", "relative_intensity": 0, "raman_active": false, "kinetic_energy": "H 91%", "motion": "turns H₂O groups"}, {"frequency_cm-1": 474, "symmetry": "Bg", "relative_intensity": null, "raman_active": true, "kinetic_energy": "H 91%", "motion": "turns H₂O groups"}, {"frequency_cm-1": 477, "symmetry": "Bu (⊥ b)", "relative_intensity": 8, "raman_active": false, "kinetic_energy": "H 89%", "motion": "turns H₂O groups"}, {"frequency_cm-1": 572, "symmetry": "Ag", "relative_intensity": null, "raman_active": true, "kinetic_energy": "H 100%", "motion": "turns H₂O groups"}, {"frequency_cm-1": 581, "symmetry": "Bu (⊥ b)", "relative_intensity": 37, "raman_active": false, "kinetic_energy": "H 91%", "motion": "turns H₂O groups"}, {"frequency_cm-1": 594, "symmetry": "Au (∥ b)", "relative_intensity": 0, "raman_active": false, "kinetic_energy": "H 99%", "motion": "turns H₂O groups"}, {"frequency_cm-1": 638, "symmetry": "Bg", "relative_intensity": null, "raman_active": true, "kinetic_energy": "H 93%", "motion": "turns H₂O groups"}, {"frequency_cm-1": 656, "symmetry": "Bg", "relative_intensity": null, "raman_active": true, "kinetic_energy": "H 99%", "motion": "turns H₂O groups"}, {"frequency_cm-1": 670, "symmetry": "Bu (⊥ b)", "relative_intensity": 1, "raman_active": false, "kinetic_energy": "H 100%", "motion": "turns H₂O groups"}, {"frequency_cm-1": 718, "symmetry": "Au (∥ b)", "relative_intensity": 1, "raman_active": false, "kinetic_energy": "H 92%", "motion": "turns H₂O groups"}, {"frequency_cm-1": 737, "symmetry": "Ag", "relative_intensity": null, "raman_active": true, "kinetic_energy": "H 92%", "motion": "turns H₂O groups"}, {"frequency_cm-1": 1601, "symmetry": "Bu (⊥ b)", "relative_intensity": 11, "raman_active": false, "kinetic_energy": "H 93%", "motion": "bends H₂O groups"}, {"frequency_cm-1": 1612, "symmetry": "Bg", "relative_intensity": null, "raman_active": true, "kinetic_energy": "H 92%", "motion": "bends H₂O groups"}, {"frequency_cm-1": 1615, "symmetry": "Au (∥ b)", "relative_intensity": 25, "raman_active": false, "kinetic_energy": "H 93%", "motion": "bends H₂O groups"}, {"frequency_cm-1": 1623, "symmetry": "Ag", "relative_intensity": null, "raman_active": true, "kinetic_energy": "H 93%", "motion": "bends H₂O groups"}, {"frequency_cm-1": 3501, "symmetry": "Bu (⊥ b)", "relative_intensity": 35, "raman_active": false, "kinetic_energy": "H 96%", "motion": "stretches O–H symmetrically"}, {"frequency_cm-1": 3504, "symmetry": "Bg", "relative_intensity": null, "raman_active": true, "kinetic_energy": "H 96%", "motion": "stretches O–H symmetrically"}, {"frequency_cm-1": 3519, "symmetry": "Ag", "relative_intensity": null, "raman_active": true, "kinetic_energy": "H 96%", "motion": "stretches O–H symmetrically"}, {"frequency_cm-1": 3520, "symmetry": "Au (∥ b)", "relative_intensity": 67, "raman_active": false, "kinetic_energy": "H 96%", "motion": "stretches O–H symmetrically"}, {"frequency_cm-1": 3538, "symmetry": "Au (∥ b)", "relative_intensity": 0, "raman_active": false, "kinetic_energy": "H 93%", "motion": "stretches O–H antisymmetrically"}, {"frequency_cm-1": 3539, "symmetry": "Ag", "relative_intensity": null, "raman_active": true, "kinetic_energy": "H 93%", "motion": "stretches O–H antisymmetrically"}, {"frequency_cm-1": 3557, "symmetry": "Bg", "relative_intensity": null, "raman_active": true, "kinetic_energy": "H 93%", "motion": "stretches O–H antisymmetrically"}, {"frequency_cm-1": 3560, "symmetry": "Bu (⊥ b)", "relative_intensity": 100, "raman_active": false, "kinetic_energy": "H 93%", "motion": "stretches O–H antisymmetrically"}]}, "structure": {"cell": {"a": 10.496, "b": 7.165, "c": 8.381, "beta": 113.53}, "sites": [["Ba", "4e", 0, 0.1023, 0.25], ["O", "8f", 0.0073, 0.2387, 0.9408], ["H", "8f", 0.073, 0.3136, 0.6306], ["H", "8f", 0.0869, 0.3154, 0.95], ["Br", "8f", 0.2172, 0.4758, 0.3519]], "relaxed_in": "r²SCAN", "starting_structure": "a calculated one from the Materials Project"}, "ground_state": {"method": "r²SCAN", "program": "dft", "energy_above_hull_meV_per_atom": 0, "magnetic_order": "none"}, "notes_on_the_results": {"notes": ["The Born charges, as means over directions and each element's atoms, are 2.69 for Ba, −1.26 for O, 0.58 for H and −1.24 for Br. A line's dipole needn't follow from the mean Born charges, since their principal values run from 0.33 to 1.01 for H."]}, "run_times": {"this_property": ["r²SCAN DFPT Γ-point phonons, permittivity and Born charges with their ground state (18 atoms, 45 k-points, further k-points of its own for the field's response): 30 s on 16 vCPUs (Intel Xeon)."]}}